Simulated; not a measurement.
{"material": "amorphous SiO₂/largely crystalline HfO₂ with an oxide layer of 75% Dy and 25% Y", "family": "dipole layers between amorphous silica and largely crystalline hafnia", "design": {"dopant": "Y", "codopant": "Dy", "share": 75}, "added_cations_1e14_per_cm2": {"Dy": 5.44, "Y": 1.81}, "method": "Learned potentials made this structure. NEP89 quenched the two films, and PET-MAD relaxed them, and then, with every mass set to 25 u, melted the middle of the stack at 5000 K, held it at 3200 K for 4.5 ps, cooled it to 1400 K in 9 ps and then to 100 K, and relaxed it. r²SCAN in our DFT code at 500 eV (PAW, Γ point, dipole correction) then relaxed it for up to 12 steps, towards 0.12 eV/Å. Atoms tagged 0 stayed where the potentials put them, and those tagged 2 moved as one body. The undoped stacks' and crystalline oxides' values were calculated beforehand in our DFT code, with the same PAW files. A threshold shift is the vacuum step of a blank, which is the same stack with a layer of HfO₂, less this stack's. The learned potential is poor for open 4f shells, so it melted Y in place of Dy, and only the DFT relaxation tells the two apart. There Dy is trivalent, with its 4f electrons held in the core, so their levels are left out of the gap.", "check_against_measurements": "This method missed its check: for six elements, differences between mean shifts were 0.32 V off, where 0.25 was allowed and predicting no change gives 0.44. That supports a large change's direction, and not its size. The other quantities are unchecked. Measured with Dy alone, in other stacks: about −0.25 V from a 1 nm cap, of which an unknown share reached the interface (Van Elshocht et al., Journal of Vacuum Science and Technology B 27, 209, 2009). Measured with Y alone, in other stacks: −0.14 V for 0.1 nm of its oxide, and −0.22 V for 0.7 nm (Zheng et al., IEEE Transactions on Electron Devices, 2022).", "limits": "There is no silicon channel, gate metal or fixed charge, and the layer was put at the interface by hand. The potentials have no explicit long-range electrostatics. PET-MAD's energies favour large dipoles more than r²SCAN's do, so it probably exaggerates differences between layers. The slab's free faces can set its gap. The melt's height is fixed by an assumed volume for each oxide, which the added thickness mostly repeats.", "note": "This is one small glass. Its step scatters from glass to glass by 0.6 to 1.2 V, depending on the layer, so only the mean of many is a prediction. A state's shares are as our DFT code divides it among the atoms, and another division would give other shares.", "caution": "Some of these results are doubtful; see the notes after them.", "zero_of_the_shifts": "The blank only adds HfO₂ to HfO₂, which should shift nothing, yet its vacuum step lies 0.26 ± 0.05 V from that of the stack with no layer, for an unknown cause. So the zero of these shifts is unsure by about that much, and those from the blank were mostly more negative than the measured ones.", "threshold_shift_of_all_cells_V": {"mean": -0.321, "standard_error": 0.068, "cells": 128, "mean_from_the_stack_with_no_layer": -0.056}, "r2SCAN": {"vacuum_step_hafnia_less_silica_eV": -1.235, "slab_gap_eV": 4.314, "highest_filled_state_shares": {"Si": 0.01, "O": 0.95, "Hf": 0.01, "Dy": 0.02, "Y": 0.01}, "lowest_empty_state_shares": {"Si": 0.0, "O": 0.4, "Hf": 0.59, "Dy": 0.0, "Y": 0.0}, "threshold_shift_V": -0.244, "largest_force_left_eV_per_angstrom": 0.109, "dopants": {"Dy": {"effective_coordination_number": 4.93, "oxygen_bond_angstrom": 2.245, "share_of_its_oxygens_on_Si": 0.35, "share_of_its_oxygens_on_Hf": 0.55}, "Y": {"effective_coordination_number": 5.3, "oxygen_bond_angstrom": 2.308, "share_of_its_oxygens_on_Si": 0.18, "share_of_its_oxygens_on_Hf": 0.73}}, "Si_O_Si_bridges": 45, "oxygens_on_one_Si": 6, "O_O_bonds": 0}, "structure_from_the_learned_potentials": {"cell_angstrom": [10.5, 10.5, 29.0], "elements": "Si O Si O O O O O O Si O O Si O O O Si O O O Si O O O Si O O O O O Si O Si Si Si Si Si Si O O O O O Si Si O O O Si O O Si O Si Si O O Si O Si O O O O Si O O O O O Si O O Hf O O O O O O O O Hf Hf O Hf O O Hf O O O O O O O O O Hf Hf Hf Hf Hf Hf Hf O Hf O O O O O Hf Hf Hf Hf O O O Hf O O O Hf O O O Hf O O O O O Hf Hf O O O O Hf O Hf O O Dy O O O Dy Y O Dy O Dy Dy O O O O O O Y O Dy", "tags": "00101001100001000111111100000101000011100011011011010110011001000110111021122122111211212121211222121211122111121121221122221122221212211212122111111111111111111111", "positions_angstrom": [[4.132, 8.754, 5.798], [2.688, 8.373, 5.096], [8.979, 9.622, 12.723], [7.721, 10.191, 6.159], [9.668, 8.481, 11.752], [3.812, 10.216, 6.405], [1.936, 1.716, 5.916], [3.848, 3.408, 9.773], [5.786, 7.962, 11.058], [5.612, 3.394, 6.51], [0.353, 2.418, 8.006], [10.269, 0.332, 6.512], [8.254, 7.881, 8.333], [9.256, 2.698, 10.215], [8.756, 3.938, 7.768], [3.432, 5.638, 8.216], [9.342, 2.672, 8.599], [1.707, 2.034, 10.397], [4.147, 5.882, 11.405], [6.203, 3.582, 10.805], [4.855, 6.827, 10.337], [5.66, 5.704, 9.433], [7.945, 2.802, 12.532], [1.455, 6.444, 9.925], [0.407, 1.832, 6.468], [3.043, 1.366, 8.185], [9.001, 9.326, 8.316], [4.945, 4.82, 6.086], [0.233, 7.231, 5.417], [1.723, 6.662, 12.696], [9.237, 6.753, 5.856], [3.732, 7.723, 9.554], [8.638, 3.799, 6.141], [2.546, 6.866, 8.841], [3.883, 5.871, 6.661], [1.753, 7.31, 5.943], [1.141, 5.884, 11.411], [6.397, 3.298, 12.378], [3.997, 1.037, 10.879], [9.83, 2.774, 5.64], [2.514, 5.866, 5.766], [5.71, 3.415, 8.114], [0.091, 2.55, 12.474], [1.539, 2.813, 11.806], [7.04, 8.724, 5.94], [6.128, 4.438, 13.505], [2.737, 2.361, 12.823], [8.46, 1.379, 8.121], [5.315, 4.094, 9.536], [9.117, 0.531, 11.939], [4.424, 7.41, 6.686], [8.96, 7.096, 11.273], [5.634, 8.903, 5.136], [6.559, 7.945, 12.47], [9.191, 2.135, 11.752], [9.16, 6.843, 7.479], [8.917, 5.226, 5.428], [3.196, 1.918, 9.724], [8.246, 7.302, 9.836], [3.354, 1.25, 6.617], [6.888, 8.104, 7.461], [10.004, 5.889, 11.414], [7.098, 3.296, 5.844], [4.581, 2.198, 6.105], [8.854, 0.055, 7.271], [1.675, 4.386, 11.576], [5.381, 2.096, 12.926], [1.863, 7.658, 7.563], [7.774, 6.801, 12.369], [5.713, 7.386, 13.71], [3.987, 1.258, 12.528], [8.114, 7.74, 5.193], [9.121, 1.59, 23.85], [6.924, 1.59, 18.179], [7.953, 5.068, 20.279], [6.312, 1.587, 23.9], [9.122, 5.092, 23.848], [5.538, 3.071, 18.505], [1.382, 3.338, 22.088], [3.877, 8.588, 23.851], [5.237, 5.098, 20.036], [10.09, 7.484, 17.791], [1.285, 8.669, 18.407], [10.416, 10.336, 23.477], [7.996, 1.517, 20.143], [3.913, 3.504, 19.762], [3.872, 1.594, 23.846], [2.764, 3.218, 18.142], [7.749, 1.589, 22.377], [2.997, 1.57, 20.172], [3.913, 6.837, 21.891], [9.534, 6.356, 15.182], [9.128, 8.59, 23.85], [10.493, 8.604, 19.994], [4.65, 8.601, 16.761], [3.869, 5.092, 23.852], [6.311, 5.088, 23.901], [3.907, 3.345, 21.891], [6.629, 4.986, 18.495], [5.166, 6.838, 23.477], [6.347, 8.607, 17.934], [2.501, 5.09, 22.375], [9.328, 3.481, 19.827], [9.152, 6.973, 19.7], [3.952, 6.72, 19.745], [6.632, 3.339, 22.087], [10.419, 6.839, 23.472], [4.066, 4.947, 15.445], [7.514, 6.859, 18.484], [5.146, 8.389, 19.648], [0.115, 1.882, 19.85], [9.158, 3.337, 21.893], [3.544, 6.7, 16.523], [1.416, 1.629, 18.414], [7.749, 5.089, 22.376], [3.966, 10.158, 19.745], [9.161, 10.337, 21.893], [1.062, 5.089, 23.898], [1.614, 5.688, 16.016], [9.22, 10.278, 19.777], [1.062, 1.588, 23.904], [6.318, 8.59, 23.902], [6.635, 10.338, 22.085], [5.162, 3.339, 23.475], [6.86, 4.838, 16.4], [0.027, 10.429, 18.129], [6.637, 6.84, 22.09], [5.169, 10.337, 23.475], [1.385, 10.339, 22.088], [3.912, 10.335, 21.894], [7.992, 8.675, 20.272], [9.162, 6.84, 21.89], [8.167, 3.41, 18.236], [2.504, 8.59, 22.377], [2.498, 1.589, 22.378], [5.503, 0.169, 18.573], [2.716, 5.075, 20.274], [1.388, 6.84, 22.083], [2.525, 7.036, 18.22], [10.412, 3.337, 23.477], [7.956, 10.11, 18.071], [7.754, 8.589, 22.378], [1.069, 8.587, 23.9], [2.661, 8.608, 20.208], [3.942, 6.08, 13.442], [9.692, 9.428, 14.169], [1.257, 8.948, 16.23], [0.565, 2.787, 16.954], [7.385, 6.35, 14.964], [9.304, 9.285, 16.409], [2.625, 10.369, 18.169], [0.862, 7.467, 14.564], [10.252, 5.159, 19.196], [5.657, 3.121, 15.408], [2.415, 3.45, 15.973], [6.913, 1.647, 16.268], [7.415, 8.21, 16.196], [4.997, 6.254, 17.888], [3.768, 1.821, 15.732], [7.358, 9.322, 12.782], [3.127, 7.66, 14.793], [3.431, 10.016, 15.591], [3.796, 10.493, 13.467], [10.241, 5.262, 16.977]]}, "structure_after_r2SCAN": {"cell_angstrom": [10.5, 10.5, 29.0], "elements": "Si O Si O O O O O O Si O O Si O O O Si O O O Si O O O Si O O O O O Si O Si Si Si Si Si Si O O O O O Si Si O O O Si O O Si O Si Si O O Si O Si O O O O Si O O O O O Si O O Hf O O O O O O O O Hf Hf O Hf O O Hf O O O O O O O O O Hf Hf Hf Hf Hf Hf Hf O Hf O O O O O Hf Hf Hf Hf O O O Hf O O O Hf O O O Hf O O O O O Hf Hf O O O O Hf O Hf O O Dy O O O Dy Y O Dy O Dy Dy O O O O O O Y O Dy", "tags": "00101001100001000111111100000101000011100011011011010110011001000110111021122122111211212121211222121211122111121121221122221122221212211212122111111111111111111111", "positions_angstrom": [[4.132, 8.754, 5.798], [2.688, 8.373, 5.096], [8.875, 9.716, 12.579], [7.721, 10.191, 6.159], [9.591, 8.51, 11.709], [3.812, 10.216, 6.405], [1.936, 1.716, 5.916], [3.827, 3.474, 9.74], [5.762, 8.047, 10.896], [5.612, 3.394, 6.51], [0.353, 2.418, 8.006], [10.269, 0.332, 6.512], [8.254, 7.881, 8.333], [9.254, 2.794, 10.198], [8.756, 3.938, 7.768], [3.432, 5.638, 8.216], [9.342, 2.672, 8.599], [1.684, 2.129, 10.348], [4.12, 5.934, 11.303], [6.205, 3.646, 10.765], [4.846, 6.869, 10.242], [5.67, 5.748, 9.361], [7.918, 2.84, 12.501], [1.397, 6.447, 9.867], [0.407, 1.832, 6.468], [3.043, 1.366, 8.185], [9.001, 9.326, 8.316], [4.945, 4.82, 6.086], [0.233, 7.231, 5.417], [1.571, 6.826, 12.575], [9.237, 6.753, 5.856], [3.705, 7.772, 9.498], [8.638, 3.799, 6.141], [2.546, 6.866, 8.841], [3.883, 5.871, 6.661], [1.753, 7.31, 5.943], [1.019, 5.944, 11.351], [6.389, 3.399, 12.344], [3.985, 1.114, 10.844], [9.83, 2.774, 5.64], [2.514, 5.866, 5.766], [5.71, 3.415, 8.114], [0.065, 2.569, 12.45], [1.5, 2.882, 11.763], [7.04, 8.724, 5.94], [6.137, 4.572, 13.428], [2.71, 2.46, 12.758], [8.46, 1.379, 8.121], [5.304, 4.143, 9.506], [9.084, 0.591, 11.769], [4.424, 7.41, 6.686], [8.855, 7.126, 11.265], [5.634, 8.903, 5.136], [6.444, 8.081, 12.343], [9.163, 2.198, 11.71], [9.16, 6.843, 7.479], [8.917, 5.226, 5.428], [3.18, 1.983, 9.696], [8.18, 7.298, 9.818], [3.354, 1.25, 6.617], [6.888, 8.104, 7.461], [9.886, 5.906, 11.379], [7.098, 3.296, 5.844], [4.581, 2.198, 6.105], [8.854, 0.055, 7.271], [1.589, 4.472, 11.614], [5.325, 2.241, 12.896], [1.863, 7.658, 7.563], [7.646, 6.913, 12.345], [5.524, 7.586, 13.548], [3.963, 1.372, 12.48], [8.114, 7.74, 5.193], [8.732, 1.86, 23.633], [6.619, 1.86, 17.991], [7.6, 5.324, 20.07], [5.923, 1.857, 23.683], [8.733, 5.362, 23.63], [5.212, 3.309, 18.343], [0.993, 3.608, 21.871], [3.488, 8.858, 23.634], [4.886, 5.346, 19.901], [9.753, 7.726, 17.633], [0.955, 8.919, 18.237], [10.027, 10.607, 23.259], [7.66, 1.79, 19.941], [3.557, 3.769, 19.552], [3.483, 1.865, 23.629], [2.46, 3.473, 17.897], [7.36, 1.859, 22.16], [2.63, 1.834, 19.943], [3.524, 7.108, 21.674], [9.265, 6.592, 15.06], [8.739, 8.86, 23.633], [10.126, 8.871, 19.819], [4.383, 8.795, 16.636], [3.48, 5.362, 23.634], [5.922, 5.358, 23.684], [3.518, 3.615, 21.674], [6.27, 5.217, 18.335], [4.777, 7.109, 23.26], [6.088, 8.915, 17.798], [2.112, 5.36, 22.158], [8.989, 3.743, 19.632], [8.79, 7.23, 19.49], [3.596, 6.958, 19.546], [6.243, 3.609, 21.87], [10.03, 7.109, 23.255], [3.767, 5.164, 15.201], [7.133, 7.109, 18.302], [4.776, 8.628, 19.422], [-0.21, 2.168, 19.62], [8.769, 3.608, 21.676], [3.221, 6.917, 16.354], [1.101, 1.884, 18.201], [7.36, 5.359, 22.159], [3.631, 10.411, 19.534], [8.772, 10.607, 21.676], [0.673, 5.359, 23.681], [1.337, 5.919, 15.832], [8.892, 10.547, 19.576], [0.673, 1.858, 23.687], [5.929, 8.86, 23.685], [6.246, 10.608, 21.868], [4.772, 3.609, 23.257], [6.503, 5.074, 16.259], [-0.267, 10.687, 17.945], [6.248, 7.11, 21.873], [4.78, 10.607, 23.258], [0.996, 10.609, 21.871], [3.523, 10.606, 21.677], [7.604, 8.964, 20.024], [8.773, 7.11, 21.673], [7.846, 3.666, 18.036], [2.115, 8.86, 22.16], [2.109, 1.859, 22.16], [5.202, 0.43, 18.414], [2.341, 5.329, 20.046], [0.999, 7.111, 21.866], [2.185, 7.304, 18.025], [10.023, 3.608, 23.26], [7.669, 10.404, 17.861], [7.364, 8.859, 22.161], [0.679, 8.857, 23.683], [2.294, 8.888, 19.999], [3.697, 6.355, 13.301], [9.539, 9.578, 14.039], [0.964, 9.135, 16.079], [0.256, 3.067, 16.745], [7.122, 6.56, 14.87], [9.023, 9.5, 16.235], [2.329, 10.619, 17.945], [0.595, 7.688, 14.4], [9.907, 5.428, 19.023], [5.371, 3.36, 15.238], [2.127, 3.658, 15.734], [6.631, 1.898, 16.088], [7.125, 8.464, 16.045], [4.572, 6.346, 17.723], [3.485, 2.031, 15.576], [7.257, 9.456, 12.598], [2.864, 7.92, 14.632], [3.187, 10.224, 15.484], [3.762, 10.608, 13.405], [9.984, 5.468, 16.81]]}, "notes_on_the_results": {"known_limit": "Where our DFT code holds a lanthanide's 4f shell in the core, it uses pslibrary's PAW files with an added f projector. That projector was set by agreement with VASP, so a repeat in VASP isn't wholly independent. "}, "run_times": ["melt and quench of 2 cells with the learned potential PET-MAD, 64 runs (164 atoms): 2,912 to 4,964 s each on 4 vCPUs (AMD EPYC, Intel Xeon).", "r²SCAN relaxation in our DFT code, 128 runs (164 atoms): 131 to 1,145 s each on 16 vCPUs (AMD EPYC, Intel Xeon).", "HSE06 single point in our DFT code, 4 runs (164 atoms): 548 to 1,209 s each on 16 vCPUs (AMD EPYC, Intel Xeon)."]}